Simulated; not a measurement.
{"formula": "Ho3(SeO3)4F", "space_group": "P6_3mc", "property": "band gap", "method": {"name": "HSE06, without phonons or spin–orbit coupling", "program": "our DFT code", "known_error": "In our tests on crystals other than halides to which it gave 4 to 6 eV, HSE06 missed 14 measured band gaps by 0.4 eV on average, nearly always too narrow, and 28 edges of absorption by as much, either way."}, "notes": ["Real 4f levels can lie within the gap, and absorb light below it.", "The remaining notes are on the crystal's structure and ground state.", "Ho is calculated as trivalent, with its 4f electrons held in the core, so their moment and levels are left out. Its PAW file is pslibrary's, regenerated with an added f projector that was set by agreement with VASP."], "values": {"band_gap_eV": 5.44, "gap_type": "direct", "valence_top_at": "Γ", "conduction_bottom_at": "Γ", "least_direct_gap_eV": 5.44}, "structure": {"cell": {"a": 10.316, "c": 6.732}, "sites": [["Ho", "6c", 0.4616, 0.5384, 0], ["Se", "2b", "1/3", "2/3", 0.4367], ["Se", "6c", 0.1551, 0.8449, 0.7702], ["O", "6c", 0.1843, 0.8157, 0.0103], ["O", "6c", 0.4188, 0.5812, 0.3223], ["O", "12d", 0.0809, 0.4163, 0.6967], ["F", "2b", "1/3", "2/3", 0.9509]], "relaxed_in": "r²SCAN", "starting_structure": "a calculated one from the Materials Project"}, "ground_state": {"method": "r²SCAN", "program": "our DFT code", "energy_above_hull_meV_per_atom": 0, "band_gap_eV": 4.33, "magnetic_order_without_4f_moments": "none"}, "run_times": {"this_property": ["Our DFT code, HSE06 single point with band energies (40 atoms, 12 k-points, bands at 5 k-points): 7.1 min on 16 vCPUs (AMD EPYC)."]}}